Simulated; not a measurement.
{"formula": "Cs2PbCdBr6", "space_group": "Fm-3m", "property": "electric field gradients and quadrupole couplings", "method": {"name": "r²SCAN+rVV10", "program": "dft", "known_error": "In our tests on 74 crystals, 83 quadrupole couplings of various elements lay typically 10% from the measured ones, and within 25% four times in five, though small ones can be far off."}, "notes": ["The gradients are for atoms at rest. Vzz is the tensor's principal value of largest size. A coupling is the size of eQVzz/h, for the isotope's tabulated quadrupole moment Q (Stone, IAEA, INDC(NDS)-0833, 2021).", "Spin–orbit coupling is left out, which can move the gradients at and beside Pb. In our tests it moved some heavy elements' by next to nothing, and Bi's in Bi₂Se₃ by over half.", "The remaining notes are on the crystal's structure and ground state.", "Without spin–orbit coupling, the gap in r²SCAN+rVV10 of a halide of Tl or Pb is typically about 10% too narrow.", "With spin–orbit coupling a gap in r²SCAN+rVV10 is usually too narrow, so it needn't be nearer the real one than the gap without."], "values": {"sites": {"Cs": {"Vzz_1e21_V_per_m2": 0.0}, "Pb": {"Vzz_1e21_V_per_m2": 0.0}, "Cd": {"Vzz_1e21_V_per_m2": 0.0}, "Br": {"Vzz_1e21_V_per_m2": 22.9, "asymmetry": 0.0, "Vzz_axis": "along ⟨100⟩ (along its bonds to Cd and Pb)", "isotope": "79Br", "quadrupole_coupling_size_MHz": 171, "highest_NQR_line_MHz": 85.4}}}, "structure": {"cell": {"a": 11.364}, "sites": [["Cs", "8c", 0.25, 0.25, 0.25], ["Pb", "4a", 0, 0, 0], ["Cd", "4b", 0.5, 0.5, 0.5], ["Br", "24e", 0.2589, 0, 0]], "relaxed_in": "r²SCAN+rVV10", "starting_structure": "a calculated one from the Alexandria database"}, "ground_state": {"method": "r²SCAN+rVV10", "program": "dft", "energy_above_hull_meV_per_atom": 22, "magnetic_order": "none"}, "notes_on_the_results": {"notes": ["Among the atoms of Br, Vzz lies along 3 different directions.", "By Löwdin's projections, Br's p orbital along the axis of Vzz holds 1.72 electrons, and the two across it 1.89 each on average. These counts move charge from anions to cations, so they compare only between sites with like neighbours, and to about 0.03 electron. In our tests an imbalance of under 0.2 electron followed the gradient poorly."]}, "run_times": {"this_property": ["r²SCAN+rVV10 single point with electric field gradients (10 atoms, 5×5×5 k-mesh): 13 s on 4 vCPUs (Intel Xeon).", "r²SCAN+rVV10 single point (10 atoms, 5×5×5 k-mesh): 18 s on 4 vCPUs (Intel Xeon).", "Together these used 2.1 vCPU-minutes."]}}